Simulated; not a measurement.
{"formula": "MgZnSe2", "space_group": "Pmc2_1", "property": "point defect", "of": {"defect": "Se vacancy", "site": ["Se", "2a", 0, 0.1738, 0.3841]}, "method": {"name": "HSE06 supercell at one k-point, with the atoms held where r²SCAN+rVV10 left them after a search in PBEsol, and corrected for its size", "program": "VASP 6.6.1, with our DFT code for the band gap and the permittivities, and pydefect 0.10.1 for the correction", "known_error": "Seven anion vacancies' levels were 0.5 eV from measured ones on average."}, "notes": ["Charges from +2 to −4 were calculated, in a supercell of 48 atoms whose images lie 9.8 Å apart. There, at one mean-value k-point, away from Γ, VASP relaxed 22 defect structures with PBEsol, and then, with r²SCAN+rVV10, the best at each charge that the defect held. A relaxation stops, often at its first step in the second functional, once it is predicted to gain under 4 meV more in the first or 8 meV in the second, and that gain is counted. One that runs out of steps may have up to 50 meV left. The size correction (after Kumagai and Oba) uses a static permittivity of 7.6 to 8.1 by axis. Of two sites it is on the one that is lowest at a charge of +2, by 0.23 eV in PBEsol. Its other charges were started only there, and on another site its levels may differ.", "Only the nearest neighbours are listed, so longer bonds may be left out.", "The remaining notes are on the crystal's structure and ground state.", "The gap in r²SCAN+rVV10 is typically 20 to 30% too narrow, by our tests."], "caution": "Some of these results are doubtful; see the notes after them.", "values": {"host_band_gap_eV": 3.0, "stable_charges": [2, 0, -1], "transition_levels": [{"charges": "+2/0", "above_valence_band_eV": 1.74, "below_conduction_band_eV": 1.26}, {"charges": "0/-1", "above_valence_band_eV": 2.94, "below_conduction_band_eV": 0.06}]}, "structure": {"cell": {"a": 4.081, "b": 7.11, "c": 6.685}, "sites": [["Mg", "2a", 0, 0.1706, 0], ["Zn", "2b", 0.5, 0.3363, 0.4994], ["Se", "2a", 0, 0.1738, 0.3841], ["Se", "2b", 0.5, 0.3436, 0.8662]], "relaxed_in": "r²SCAN+rVV10", "starting_structure": "a calculated one from the Alexandria database"}, "ground_state": {"method": "r²SCAN+rVV10", "program": "our DFT code", "energy_above_hull_meV_per_atom": 27, "magnetic_order": "none"}, "notes_on_the_results": {"notes": ["VASP then ran HSE06 on five of the defect's structures and on the perfect cell, with the atoms held. Those are the states that were stable in r²SCAN or might become so, and the hybrid hasn't tested any other charge. The valence-band top is the perfect cell's highest level, moved by r²SCAN's step from its k-point to the true top, and the gap of 3.0 eV is HSE06's by our DFT code.", "As the Fermi level rises through the gap, the defect's charge goes from +2 to 0, then −1. (+2/0) lies 1.74 eV above the valence-band top and 1.26 eV below the conduction-band bottom. It takes more than one electron at once (negative U), and there the charge +1 lies 0.24 eV higher. (0/−1) lies 2.94 eV above the valence-band top and 0.06 eV below the conduction-band bottom.", "Counting from the valence-band top, the study from r²SCAN+rVV10's energies, in the same gap, has (+2/0) at 1.65 eV; (0/−1) at 2.77 eV.", "At a charge of +2, one Mg atom nearby moves 1.1 Å away from the site, and then has 4 Se at 2.47 to 2.90 Å, while one other Mg atom moves 0.7 Å away from the site. At a charge of 0, its 2 nearest Zn (at first 2.47 Å away) move about 0.3 Å inwards, and its 2 nearest Mg (at first 2.57 Å away) move about 0.35 Å inwards. At a charge of −1, with one unpaired electron and 52% of the atoms' spin on two Zn, its 2 nearest Zn (at first 2.47 Å away) move about 0.5 Å inwards, and its 2 nearest Mg (at first 2.57 Å away) move about 0.5 Å inwards.", "The level (0/−1) lies so near the conduction-band bottom that the charge −1 may not be stable. HSE06 often makes so wide a gap too narrow, by a few tenths of an eV or, in the widest, by over 2 eV, so levels may lie further from one edge or both than is given, and one just inside the true gap may be missed.", "Another form of this crystal is 3 meV per atom lower, so this one may be unstable to a distortion that this supercell can't hold."]}, "run_times": {"this_property": ["Our DFT code, r²SCAN single point, 2 runs (8 atoms): 7 s (54 k-points) and 10 s (192 k-points) on 4 vCPUs (AMD EPYC).", "Our DFT code, r²SCAN single point with band energies, 2 runs (8 atoms, 54 k-points): 8 s (bands at 4 k-points) and 16 s (bands at 78 k-points) on 4 vCPUs (AMD EPYC).", "Our DFT code, HSE06 single point (8 atoms, 54 k-points): 43 s on 16 vCPUs (Intel Xeon).", "Our DFT code, r²SCAN single point with band energies (8 atoms, 108 k-points, bands at 4 k-points): 7 s on 4 vCPUs (AMD EPYC).", "Our DFT code, r²SCAN DFPT Γ-point phonons, permittivity and Born charges with their ground state (8 atoms, 90 k-points, further k-points of its own for the field's response): 95 s on 16 vCPUs (Intel Xeon).", "pydefect, finite-size charge corrections, 27 runs: 1 to 4 s each on 4 vCPUs, summing to 34 s.", "Its runs, timed or not, include those on the perfect crystal, and the semilocal search for the defect's structures."]}}